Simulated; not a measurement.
{"material": "amorphous Si₅₇H₃₀N₁₃ at 2.088 g/cm³", "nominal_atomic_percent": {"H": 30.0, "N": 13.0, "Si": 57.0}, "how_its_cells_were_made": "Learned potentials (NEPs) cooled 6 melts of about 129 atoms (starting temperature 2800 to 3100 K) at 6.2 to 26 K/ps, at the stated density. Of several coolings of each, the amorphous one of lowest energy was annealed by the learned potential PET-MAD. The amorphous ones were 6 from NEP89. VASP, in r²SCAN+rVV10 without spin, then relaxed each glass's atoms at 0 K. Springs hindered gas molecules from forming while it was hot. The density is an input. So fast a quench leaves far more dangling bonds than a real film has, and the composition may really crystallise or unmix.", "cell": "Number 1 of 6. One cell's values scatter about the glass's.", "atoms_in_the_cell": {"H": 38, "N": 16, "Si": 72}, "structure": {"method": "A learned potential's quench, last relaxed in r²SCAN+rVV10 by our DFT code.", "cubic_cell_side_angstrom": 12.202, "positions_angstrom": {"H": [[11.11, 8.31, 6.42], [3.85, 6.21, 5.22], [0.44, 9.57, 4.96], [6.19, 5.34, 10.04], [0.03, 7.23, 5.18], [5.12, 4.87, 2.91], [5.72, 3.28, 8.87], [6.63, 4.86, 5.26], [9.4, 11.46, 10.48], [8.23, 5.27, 1.59], [6.32, 7.55, 5.18], [1.32, 0.4, 4.35], [2.63, 3.64, 5.0], [7.43, 3.59, 11.17], [8.54, 6.79, 12.14], [4.61, 4.55, 6.38], [8.0, 7.47, 3.33], [9.64, 5.49, 8.63], [4.9, 7.86, 7.26], [6.92, 9.15, 6.51], [3.75, 1.47, 0.33], [3.25, 11.32, 10.98], [10.81, 2.83, 6.89], [8.37, 5.21, 11.64], [8.5, 8.77, 0.86], [3.77, 5.29, 10.93], [5.72, 4.29, 0.98], [10.96, 5.81, 10.47], [4.77, 1.27, 6.03], [3.71, 2.27, 9.8], [10.33, 6.17, 6.59], [11.8, 0.97, 0.55], [5.83, 9.77, 9.0], [6.43, 6.73, 1.39], [4.42, 5.22, 8.68], [8.41, 8.84, 10.77], [3.36, 3.16, 7.81], [2.2, 7.12, 9.23]], "N": [[4.48, 5.63, 2.72], [10.24, 8.07, 9.07], [7.51, 7.3, 8.92], [8.2, 10.12, 8.58], [5.52, 3.32, 0.74], [6.27, 11.65, 7.07], [1.55, 8.3, 6.96], [1.97, 6.75, 3.54], [8.27, 6.18, 11.37], [4.15, 8.33, 7.77], [7.85, 1.81, 0.76], [8.84, 10.84, 6.02], [2.19, 5.37, 7.28], [5.99, 1.48, 10.83], [2.96, 3.98, 4.1], [12.2, 6.08, 8.16]], "Si": [[12.2, 2.64, 6.32], [0.5, 3.71, 2.16], [10.81, 7.04, 2.46], [6.9, 6.58, 10.42], [11.37, 9.38, 9.45], [0.78, 4.46, 7.86], [1.09, 8.99, 10.62], [12.05, 4.17, 4.38], [0.34, 12.2, 11.87], [0.14, 9.14, 6.36], [8.31, 11.64, 9.48], [9.08, 1.24, 8.17], [9.5, 1.49, 0.13], [2.8, 10.4, 9.89], [1.9, 11.61, 1.31], [10.74, 6.41, 8.97], [5.82, 8.43, 4.07], [0.95, 0.64, 7.78], [0.98, 5.32, 0.39], [9.01, 2.13, 4.34], [3.64, 8.28, 0.96], [11.29, 10.23, 11.59], [2.77, 4.33, 11.5], [9.12, 6.08, 5.74], [9.53, 11.77, 1.51], [10.97, 0.92, 4.82], [10.06, 11.96, 6.64], [7.95, 1.13, 2.4], [11.8, 8.64, 1.04], [9.27, 7.74, 4.09], [0.31, 6.39, 3.99], [3.85, 2.9, 0.77], [2.6, 2.89, 2.76], [0.3, 1.34, 9.93], [4.58, 9.03, 9.31], [10.77, 3.3, 0.92], [9.21, 10.07, 4.49], [7.51, 10.41, 7.02], [2.88, 11.46, 7.83], [7.89, 10.11, 1.15], [5.25, 7.11, 2.23], [3.02, 9.24, 6.81], [9.64, 5.05, 2.02], [6.7, 2.56, 11.96], [7.13, 6.75, 7.3], [9.74, 4.33, 4.21], [3.71, 4.6, 7.55], [2.32, 0.66, 3.26], [1.49, 7.56, 0.23], [5.3, 8.13, 11.3], [8.58, 8.61, 9.32], [3.28, 5.66, 3.96], [1.17, 3.52, 10.03], [11.8, 10.92, 7.71], [6.24, 11.99, 10.43], [2.29, 8.42, 3.14], [6.16, 0.74, 5.88], [0.61, 10.03, 2.54], [7.33, 4.57, 6.57], [4.01, 10.58, 1.2], [10.93, 11.26, 3.36], [7.83, 2.27, 6.43], [10.23, 2.24, 10.05], [3.81, 9.44, 4.6], [5.12, 2.01, 9.39], [7.2, 10.15, 3.36], [5.94, 10.35, 12.05], [1.56, 6.86, 7.91], [4.14, 11.42, 3.41], [6.27, 0.05, 3.65], [11.49, 4.29, 11.13], [5.12, 12.09, 8.35]]}}, "density": {"method": "It's an input.", "g_per_cm3": 2.09}, "pressure": {"method": "The static pressure at that density, in r²SCAN+rVV10 by our DFT code.", "known_error": "It was within 1.5 GPa of VASP's in 19 films. It depends on the quench, and isn't a prediction of a deposited film's stress.", "gpa": 1.1}, "thermal_conductivity": {"method": "Calculated by the harmonic theory of Allen and Feldman, in r²SCAN+rVV10 without spin, by our plane-wave PAW DFT code. That relaxed the cell's atoms again at its volume, to 0.003 eV/Å, and found its force constants by perturbation theory, at 500 eV and the k-point (¼, ¼, ¼). They were interpolated to 4×4×4 wavevectors. The long-ranged forces of the Born charges are left out in this cell, where the filled and empty levels at that k-point, which may be a defect's, lie within 0.5 eV, and the levels there are smeared by 0.05 eV. A mode's diffusivity sums its couplings to the others by the heat flux, and we gave that sum's delta function a Gaussian's standard deviation of 1.2 meV, which is four spacings of the lower half of the modes. The modes have Bose–Einstein statistics, and the structure is frozen at every temperature. Anharmonicity, the long free paths of sound waves, any electrons' heat and a film's interfaces are left out.", "known_error": "It failed its check, and can read far too low. For 17 films of silicon nitride, silicon and carbon at room temperature, it gave a median 0.7 of the measured value, and 0.4 to 1.0 for eight in ten. It told them apart no better than one constant does. Hydrogenated silicon came out at a third of the measured value, and a bulk diamond-like carbon at under a tenth. Three carbon films read 0.8 to 1.5 at room temperature, and 0.4 to 0.9 at 100 K.", "cautions": ["Some of these results are doubtful; see the notes after them."], "at_300_k_w_per_m_k": 0.555, "along_x_y_and_z_at_300_k_w_per_m_k": [0.525, 0.603, 0.538], "by_temperature_w_per_m_k": {"100 K": 0.337, "150 K": 0.436, "200 K": 0.495, "250 K": 0.531, "300 K": 0.555, "400 K": 0.583, "500 K": 0.598, "600 K": 0.607}, "notes_on_the_results": {"cautions": ["In this cell, halving or doubling the Gaussian changes the value at 100 K by 11%."]}}, "run_times": ["r²SCAN+rVV10 relaxation, perturbation theory and Allen–Feldman sums in our DFT code (126 atoms): 1,674 s on 16 vCPUs (AMD EPYC)."]}